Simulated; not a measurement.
{"property": "hyperfine couplings of a paramagnetic defect, as ESR and ENDOR would see them", "host": "α-Al₂O₃", "formula": "Al2O3", "defect": "an interstitial Fe", "symbol": "Fe_i", "charge": 1, "spin_S": "3/2", "method": "Every coupling is calculated by DFT, and not measured, in the plane-wave PAW program VASP 6.6.1 (a patched build), with the tensors as in Szász, Hornos, Marsman and Gali (Phys. Rev. B 88, 075202). Each is under its method's name: the screened hybrid HSE06; DD-PBE0, an unscreened hybrid with a share of 1/ε∞ = 0.322 of exact exchange (with ε∞ from r²SCAN in our DFT code); the meta-GGA r²SCAN; or the GGA PBEsol. With less exact exchange a trapped carrier tends to spread further. The cell has 190 sites, on r²SCAN's lattice from our DFT code, with the Γ point alone, a cutoff of 400 eV and the PAW files Al_GW, Fe_pv and O. The starting structure and the spin came from an earlier search over sites, shapes and spins, in r²SCAN and HSE06 in our DFT code. HSE06 relaxed it at that spin, aiming at forces under 0.05 eV/Å. Each method was then made self-consistent at that one structure and spin, from HSE06's orbitals. The contact term includes VASP's perturbative term for the core's polarisation at Fe and O, which VASP finds with a GGA's potential in every method. It leaves out the frozen core's polarisation at Al. No zero-field splitting is given, since this method can't give one for spins on heavier atoms or on separate anions. The calculation is scalar-relativistic, with no spin–orbit coupling, and so has no g shift and no orbital term. It has no vibrations either. Nuclear spins, moments and abundances are from EasySpin's table, after Stone (IAEA INDC(NDS)-0658 and 0650).", "lab_check": "For transition-metal guests' own nuclei, the method missed its check against 28 measured couplings: HSE06's median error in a coupling's size was 39%, with 8 within 30%. DD-PBE0's was 39%, r²SCAN's 51% and PBEsol's 48%. Even the 16 d³ and d⁵ ions of V to Fe, which have little orbital moment, were all too small in size in HSE06, by 30 to 57%. The 5 d⁷ and d⁸ ions of Co, Ni and Cu, whose orbital term is left out, were all too large, by 15 to 216%. For nuclei other than transition-metal guests' own, the method passed its check against 73 measured couplings of 45 centres: HSE06's median error in a coupling's size was 7%, with 65 within 30%. DD-PBE0's was 7%, r²SCAN's 10% and PBEsol's 19%. HSE06's median error in 16 measured quadrupole couplings' sizes was 8%, and 58 of 71 centres had the point group of their source's model. Signs weren't checked, and many of the measured values were read from abstracts or from others' tables. Another 8 measured centres have no finished calculation.", "known_error": "In tests in HSE06 on a few centres, the largest coupling of the atom with the most spin changed by up to 7% in a cell twice as large (5 centres, in SiC, AlN, Si₃N₄ and HfO₂), by up to 3% with a higher cutoff and finer grids (9 centres), and by under 1% when relaxed further (10). In the first two of those tests, weaker couplings changed by up to 11% and 6%. All of those were at the Γ point. For five more centres in smaller cells of InGaZnO₄, In₂O₃ and ZnO, three of them at a mean-value point, the higher cutoff and finer grids changed none by over 4%. In narrower gaps the spin reaches further, and the errors are larger: for Se⁺ in Si, in PBEsol, 512 sites on a mesh changed the nearest Si's coupling by about 20%, and a weaker one by over a factor of two. Each PAW file was tested on a few small radicals or free ions, against all-electron X2C in PySCF in the same functional, with the coupling's operator by our own code. Each isotope below has VASP's error in a for the worst test with s-like spin, and for the worst with pure p or d spin, whose a comes from polarisation alone, where there was such a test. Those errors are percentages of the all-electron HSE06 value, and a positive one lies on the side away from zero. With p or d spin, much of r²SCAN's and PBEsol's difference from HSE06 in a is this error in the core's treatment, so b and the atoms' spins compare the functionals more fairly. The field gradients weren't tested in that way. Quadrupole couplings of B, Zn, Ga, Ge and In may be somewhat off. Searching 47 defects again, with three times the random moves, found a state that was over 0.1 eV lower at 5 of their 154 stable charges (3%), all in oxides.", "definitions": "Couplings are for H = S·A·I, with the state's whole spin S, and include the sign of the isotope's magnetic moment. The isotropic part a is the contact term. The axial part b is half of the dipolar principal value of largest size, so an axial tensor has a + 2b along its axis and a − b across it. At g = 2, 28.0 MHz splits a line by 1 mT. Vzz is the electric field gradient's principal value of largest size, and η is |Vxx − Vyy|/|Vzz|. In the methods other than HSE06, b and Vzz are from the principal values whose axes lie nearest to HSE06's. An atom's spin is the net spin, in electrons, of all the space that is nearer to it than to any other atom, so a vacancy's is shared among its neighbours. The parts by angular momentum are those within its PAW sphere, which misses much of a diffuse orbital and can take in some of a neighbour's. Places are in Å from the defect's middle. They and the axes are in the Cartesian frame of the primitive cell below. A small v is a vacancy.", "notes": ["Spin lies in the d shell of Fe. Except in high-spin d⁵ and octahedral d³, the missing orbital term can change its couplings by up to a factor of three, or even their sign.", "The quadrupole coupling of Al may be somewhat too small, through its PAW file."], "structure_in_HSE06": {"in_words": "One Fe lies between the sites, with 6 O at 2.06 to 2.08 Å and 2 Al at 2.19 Å.", "atoms_as_element_x_y_z_spin": ["Fe 0.00 0.00 0.00 2.78", "O -0.79 1.53 -1.13 0.04", "O 0.79 -1.53 1.13 0.04", "O 0.93 1.44 1.14 0.04", "O -0.94 -1.44 -1.13 0.04", "O 1.73 -0.09 -1.14 0.04", "O -1.73 0.08 1.14 0.04", "Al 0.01 0.00 -2.19 -0.02", "Al -0.02 0.00 2.19 -0.02"]}, "spin_on_all_atoms_by_element": {"HSE06": {"Al": -0.03, "Fe": 2.78, "O": 0.25}, "DD-PBE0": {"Al": -0.03, "Fe": 2.8, "O": 0.24}, "r²SCAN": {"Al": -0.03, "Fe": 2.75, "O": 0.28}, "PBEsol": {"Al": -0.02, "Fe": 2.68, "O": 0.34}}, "isotopes": {"⁵⁷Fe": {"I": "1/2", "γ/2π_MHz/T": 1.379, "natural_abundance_percent": 2.119, "tests_on_radicals": {"with pure d spin": {"all_electron_a_in_HSE06_MHz": -40.0, "VASP's_error_percent": {"HSE06": -3, "r²SCAN": 23, "PBEsol": 2}}}}, "²⁷Al": {"I": "5/2", "γ/2π_MHz/T": 11.103, "Q_barn": 0.1466, "natural_abundance_percent": 100.0, "tests_on_radicals": {"with s-like spin": {"all_electron_a_in_HSE06_MHz": 640, "VASP's_error_percent": {"HSE06": -1, "r²SCAN": -5, "PBEsol": 0}}, "with pure p spin": {"all_electron_a_in_HSE06_MHz": -118, "VASP's_error_percent": {"HSE06": 4, "r²SCAN": 11, "PBEsol": -4}}, "VASP's_error_in_b_in_HSE06_percent": 0}}, "¹⁷O": {"I": "5/2", "γ/2π_MHz/T": -5.774, "Q_barn": -0.0256, "natural_abundance_percent": 0.038, "tests_on_radicals": {"with s-like spin": {"all_electron_a_in_HSE06_MHz": -275, "VASP's_error_percent": {"HSE06": 3, "r²SCAN": 15, "PBEsol": 6}}, "with pure p spin": {"all_electron_a_in_HSE06_MHz": -58.8, "VASP's_error_percent": {"HSE06": 5, "r²SCAN": 69, "PBEsol": 19}}, "VASP's_error_in_b_in_HSE06_percent": 2}}}, "about_the_shells": "No symmetry was imposed on the runs. The approximate point group has those of the crystal's operations that keep the nearby atoms within 0.07 Å (0.2 Å in a flexible network, if its bonds match), and the main spins and their couplings within 15%, in HSE06 or on a mesh if one was run. Spins and tensors are averaged over it, since the supercell and its k-point often have less symmetry than the defect. Where they split like nuclei by more than that, the group found is too low. A shell is the nuclei of one element that lie about as far from the defect's middle and whose principal values match within about 5% of the largest, by symmetry or by chance. Its values are their mean, and its place, neighbours and axis are those of one of them. Only the defect's own atoms, those with the most spin and the most strongly coupled are given, and none that lies nearly as close to the defect's image in the next cell. The values are for one frozen structure, whose spin can be gathered on fewer atoms than ESR finds. A real centre that hops or tunnels between like distortions shows their average, and one on another of the host's sites may differ.", "approximate_point_group": "Ci", "shells": [{"nucleus": "⁵⁷Fe", "count": 1, "role": "the defect's own and the one with the most spin in HSE06", "place_Å": "0.00 0.00 0.00", "neighbours": "6 O at 2.06 to 2.08 Å and 2 Al at 2.19 Å", "spin_on_each_atom": {"HSE06": 2.779, "DD-PBE0": 2.796, "r²SCAN": 2.747, "PBEsol": 2.678}, "spin_in_its_sphere_in_HSE06": {"s": 0.007, "p": 0.011, "d": 2.758}, "isotropic_a_MHz": {"HSE06": -22.4, "DD-PBE0": -23.4, "r²SCAN": -19.7, "PBEsol": -19.3}, "core's_part_of_a_in_HSE06_MHz": -29.4, "axial_b_MHz": {"HSE06": -5.47, "DD-PBE0": -5.44, "r²SCAN": -5.13, "PBEsol": -5.62}, "principal_values_in_HSE06_MHz": [-33.3, -22.0, -11.9]}, {"nucleus": "²⁷Al", "count": 2, "place_Å": "-0.02 0.00 2.19", "from_the_nearest_atom_with_the_most_spin_Å": 2.19, "neighbours": "6 O at 1.84 to 2.03 Å and 1 Fe at 2.19 Å", "spin_on_each_atom": {"HSE06": -0.018, "DD-PBE0": -0.019, "r²SCAN": -0.019, "PBEsol": -0.016}, "spin_in_its_sphere_in_HSE06": {"s": -0.007, "p": -0.008, "d": -0.003}, "isotropic_a_MHz": {"HSE06": -22.6, "DD-PBE0": -22.7, "r²SCAN": -23.9, "PBEsol": -22.6}, "axial_b_MHz": {"HSE06": 0.84, "DD-PBE0": 0.82, "r²SCAN": 0.76, "PBEsol": 0.89}, "principal_values_in_HSE06_MHz": [-23.5, -23.4, -20.9], "axis_of_b_in_HSE06": "-0.05 0.00 1.00", "quadrupole_coupling_eQVzz/h_MHz": {"HSE06": -6.36, "DD-PBE0": -6.2, "r²SCAN": -6.85, "PBEsol": -7.04}, "η_in_HSE06": 0.01}, {"nucleus": "¹⁷O", "count": 2, "place_Å": "-1.73 0.08 1.14", "from_the_nearest_atom_with_the_most_spin_Å": 2.08, "neighbours": "4 Al at 1.88 to 2.04 Å and 1 Fe at 2.08 Å", "spin_on_each_atom": {"HSE06": 0.038, "DD-PBE0": 0.036, "r²SCAN": 0.041, "PBEsol": 0.048}, "spin_in_its_sphere_in_HSE06": {"s": 0.005, "p": 0.027}, "isotropic_a_MHz": {"HSE06": -14.8, "DD-PBE0": -14.6, "r²SCAN": -16.1, "PBEsol": -16.1}, "core's_part_of_a_in_HSE06_MHz": 1.45, "axial_b_MHz": {"HSE06": -2.75, "DD-PBE0": -2.72, "r²SCAN": -2.89, "PBEsol": -3.02}, "principal_values_in_HSE06_MHz": [-20.3, -12.5, -11.5], "axis_of_b_in_HSE06": "0.87 -0.02 -0.50", "quadrupole_coupling_eQVzz/h_MHz": {"HSE06": 1.78, "DD-PBE0": 1.79, "r²SCAN": 1.71, "PBEsol": 1.67}, "η_in_HSE06": 0.47}, {"nucleus": "¹⁷O", "count": 4, "place_Å": "-0.94 -1.44 -1.13", "from_the_nearest_atom_with_the_most_spin_Å": 2.06, "neighbours": "4 Al at 1.88 to 2.04 Å and 1 Fe at 2.06 Å", "spin_on_each_atom": {"HSE06": 0.042, "DD-PBE0": 0.039, "r²SCAN": 0.047, "PBEsol": 0.055}, "spin_in_its_sphere_in_HSE06": {"s": 0.004, "p": 0.026}, "isotropic_a_MHz": {"HSE06": -12.9, "DD-PBE0": -12.8, "r²SCAN": -14.4, "PBEsol": -14.0}, "core's_part_of_a_in_HSE06_MHz": 1.45, "axial_b_MHz": {"HSE06": -2.36, "DD-PBE0": -2.32, "r²SCAN": -2.54, "PBEsol": -2.63}, "principal_values_in_HSE06_MHz": [-17.6, -11.7, -9.45], "axis_of_b_in_HSE06": "0.44 0.72 0.54", "quadrupole_coupling_eQVzz/h_MHz": {"HSE06": 1.6, "DD-PBE0": 1.62, "r²SCAN": 1.52, "PBEsol": 1.45}, "η_in_HSE06": 0.45}, {"nucleus": "²⁷Al", "count": 2, "place_Å": "-2.40 -1.39 -2.42", "from_the_nearest_atom_with_the_most_spin_Å": 3.68, "neighbours": "6 O at 1.84 to 1.98 Å", "spin_on_each_atom": {"HSE06": 0.003, "DD-PBE0": 0.002, "r²SCAN": 0.003, "PBEsol": 0.004}, "spin_in_its_sphere_in_HSE06": {"s": 0.001, "p": 0.001}, "isotropic_a_MHz": {"HSE06": 2.68, "DD-PBE0": 2.45, "r²SCAN": 3.13, "PBEsol": 3.94}, "axial_b_MHz": {"HSE06": 0.52, "DD-PBE0": 0.52, "r²SCAN": 0.53, "PBEsol": 0.56}, "principal_values_in_HSE06_MHz": [3.73, 2.23, 2.09], "axis_of_b_in_HSE06": "0.70 0.22 0.68", "quadrupole_coupling_eQVzz/h_MHz": {"HSE06": -2.44, "DD-PBE0": -2.47, "r²SCAN": -2.32, "PBEsol": -2.31}, "η_in_HSE06": 0.88}, {"nucleus": "²⁷Al", "count": 2, "place_Å": "0.00 -2.78 2.42", "from_the_nearest_atom_with_the_most_spin_Å": 3.68, "neighbours": "6 O at 1.84 to 1.97 Å", "spin_on_each_atom": {"HSE06": 0.002, "DD-PBE0": 0.002, "r²SCAN": 0.002, "PBEsol": 0.003}, "spin_in_its_sphere_in_HSE06": {"p": 0.001}, "isotropic_a_MHz": {"HSE06": 1.51, "DD-PBE0": 1.35, "r²SCAN": 1.73, "PBEsol": 2.45}, "axial_b_MHz": {"HSE06": 0.46, "DD-PBE0": 0.46, "r²SCAN": 0.47, "PBEsol": 0.49}, "principal_values_in_HSE06_MHz": [2.44, 1.11, 0.99], "axis_of_b_in_HSE06": "0.14 0.71 -0.68", "quadrupole_coupling_eQVzz/h_MHz": {"HSE06": -2.36, "DD-PBE0": -2.39, "r²SCAN": -2.25, "PBEsol": -2.24}, "η_in_HSE06": 0.96}, {"nucleus": "²⁷Al", "count": 2, "place_Å": "2.41 -1.39 -2.42", "from_the_nearest_atom_with_the_most_spin_Å": 3.69, "neighbours": "6 O at 1.84 to 1.98 Å", "spin_on_each_atom": {"HSE06": 0.002, "DD-PBE0": 0.001, "r²SCAN": 0.002, "PBEsol": 0.002}, "spin_in_its_sphere_in_HSE06": {"p": 0.001}, "isotropic_a_MHz": {"HSE06": 1.05, "DD-PBE0": 0.91, "r²SCAN": 1.24, "PBEsol": 1.78}, "axial_b_MHz": {"HSE06": 0.43, "DD-PBE0": 0.43, "r²SCAN": 0.43, "PBEsol": 0.45}, "principal_values_in_HSE06_MHz": [1.92, 0.69, 0.55], "axis_of_b_in_HSE06": "-0.55 0.50 0.67", "quadrupole_coupling_eQVzz/h_MHz": {"HSE06": -2.69, "DD-PBE0": -2.72, "r²SCAN": -2.57, "PBEsol": -2.57}, "η_in_HSE06": 0.81}, {"nucleus": "²⁷Al", "count": 2, "place_Å": "0.01 -2.81 -0.24", "from_the_nearest_atom_with_the_most_spin_Å": 2.82, "neighbours": "6 O at 1.83 to 2.03 Å", "spin_on_each_atom": {"HSE06": -0.001, "DD-PBE0": -0.001, "r²SCAN": -0.001, "PBEsol": 0.0}, "spin_in_its_sphere_in_HSE06": {"p": -0.001}, "isotropic_a_MHz": {"HSE06": 0.24, "DD-PBE0": 0.15, "r²SCAN": 0.28, "PBEsol": 0.83}, "axial_b_MHz": {"HSE06": 0.82, "DD-PBE0": 0.82, "r²SCAN": 0.81, "PBEsol": 0.81}, "principal_values_in_HSE06_MHz": [1.88, -0.61, -0.54], "axis_of_b_in_HSE06": "-0.02 1.00 0.08", "quadrupole_coupling_eQVzz/h_MHz": {"HSE06": 1.93, "DD-PBE0": 1.95, "r²SCAN": 1.82, "PBEsol": 1.81}, "η_in_HSE06": 0.88}], "agreement_between_methods": {"about": "Each is against HSE06. The overlap is 1 − Σ|s − s′|/Σ(|s| + |s′|) over all atoms, and is 1 where their spins are the same. The counts and the mean are over the shells above that have a principal value of 5 MHz or more in HSE06, and the mean is of the changes' sizes, in the principal value whose axis lies nearest to that of HSE06's largest.", "DD-PBE0": {"overlap_of_the_atoms'_spins": 0.99, "shells_with_the_same_sign_of_a": "4 of 4", "same_strongest_shell": true, "mean_change_in_the_largest_principal_value_percent": 1}, "r²SCAN": {"overlap_of_the_atoms'_spins": 0.99, "shells_with_the_same_sign_of_a": "4 of 4", "same_strongest_shell": true, "mean_change_in_the_largest_principal_value_percent": 8}, "PBEsol": {"overlap_of_the_atoms'_spins": 0.97, "shells_with_the_same_sign_of_a": "4 of 4", "same_strongest_shell": true, "mean_change_in_the_largest_principal_value_percent": 7}}, "host_crystal": {"space_group": "R-3c", "primitive_cell_Å": ["-4.7596 0.0000 0.0000", "2.3798 -4.1219 0.0000", "-2.3798 1.3740 4.3321"], "supercell_matrix": [[-2, -3, -1], [0, 2, -1], [3, 0, -1]], "nearest_image_Å": 12.7}, "run_times": ["a rough start in PBEsol or PBEsol+U, an HSE06 relaxation, and the couplings in HSE06 and then in the three other methods, in VASP (191 atoms): 5,675 s on 16 vCPUs (AMD EPYC)."]}